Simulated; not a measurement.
{"formula": "Be2GeSiP4", "space_group": "I-4", "property": "point defect", "of": {"defect": "O on P's site"}, "method": {"name": "r²SCAN supercell at one k-point, searched from several starting structures in PBEsol, corrected for its size, and set against HSE06's band edges", "program": "VASP 6.6.1, with our DFT code for the band edges and the permittivity, and pydefect 0.10.1 for the correction", "known_error": "Twenty donors' levels were 0.15 eV from measured ones on average, but the seven deeper than 0.1 eV were 0.4 off and the worst 1.4; formation energies were 0.5 eV off for Schottky and Frenkel pairs, nearly all in halides, and a like calculation of neutral oxygen vacancies was 0.8 eV off."}, "notes": ["Charges from +1 to −3 were calculated, in a supercell of 48 atoms whose images lie 9.6 Å apart. There, at one mean-value k-point, away from Γ, VASP relaxed 16 defect structures with PBEsol, and then, with r²SCAN, the best at each charge that the defect held. A relaxation stops, often at its first step in the second functional, once it is predicted to gain under 4 meV more in the first or 8 meV in the second, and that gain is counted. One that runs out of steps may have up to 50 meV left. The size correction (after Kumagai and Oba) uses a static permittivity of 10.2 to 10.6 by axis.", "O₂ is taken as no richer than at 1000 K and 1 bar, and all else is at 0 K."], "caution": "Some of these results are doubtful; see the notes after them.", "values": {"host_band_gap_eV": 1.58, "stable_charges": [1, 0, -1], "transition_levels": [{"charges": "+1/0", "above_valence_band_eV": 0.57, "below_conduction_band_eV": 1.0}, {"charges": "0/-1", "above_valence_band_eV": 1.15, "below_conduction_band_eV": 0.43}], "formation_energy_with_fermi_level_at_valence_band_top_eV": {"+1": 2.62, "0": 3.2, "-1": 4.35, "-2": 6.92}, "formation_energy_with_fermi_level_in_mid_gap_eV": 3.2, "growth_for_these_energies": {"favours_the_defect": "most", "chemical_potentials_from_elements_at_0_K_eV": {"O": -4.64, "P": 0.0}, "in_equilibrium_with": ["solid BeGeP₂ from the Materials Project", "solid BeO from the Materials Project", "solid GeP from the Materials Project"]}, "unpaired_electrons": {"+1": 0, "0": 1, "-1": 0}, "capture_of_a_carrier": {"charge_before": 1, "captures": "electron", "zero_phonon_line_eV": 1.0, "relaxation_energy_eV": 0.34, "mean_phonon_energy_meV": 35, "huang_rhys_factor": 10.0, "classical_barrier_to_nonradiative_capture_eV": 0.32, "emission_peak_if_radiative_eV": 0.66, "emission_width_at_300_K_eV": 0.34}}, "structure": {"cell": {"a": 5.152, "c": 10.293}, "sites": [["Be", "2a", 0, 0, 0], ["Be", "2c", 0, 0.5, 0.25], ["Ge", "2b", 0, 0, 0.5], ["Si", "2d", 0, 0.5, 0.75], ["P", "8g", 0.2306, 0.2437, 0.1274]], "relaxed_in": "r²SCAN", "starting_structure": "a calculated one from the Open Quantum Materials Database"}, "ground_state": {"method": "r²SCAN", "program": "our DFT code", "energy_above_hull_meV_per_atom": 0, "magnetic_order": "none"}, "notes_on_the_results": {"notes": ["Aligned by the mean electrostatic potential, HSE06's valence-band top lies 0.31 eV below r²SCAN's, and its conduction-band bottom 0.16 eV above r²SCAN's, whose gap is 1.11 eV with the supercell's settings. Unless it is said below, a deep level stays put while those edges move, so its depth changes by that edge's shift.", "At a charge of +1, it has 2 Be at 1.75 to 1.80 Å and 1 Si at 1.75 Å, where P had 2 Be at 2.17 Å, 1 Si at 2.26 Å and 1 Ge at 2.32 Å (of which 1 Ge is now 3.02 Å away), and lies 0.4 Å off the site. At a charge of 0, with one unpaired electron and 53% of the atoms' spin on one Ge, it has 1 Si at 1.74 Å and 2 Be at 1.77 Å, where P had 2 Be at 2.17 Å, 1 Si at 2.26 Å and 1 Ge at 2.32 Å (of which 1 Ge is now 2.89 Å away), and lies 0.5 Å off the site. At a charge of −1, it has 2 Be at 1.71 to 1.74 Å and 1 Si at 1.73 Å, where P had 2 Be at 2.17 Å, 1 Si at 2.26 Å and 1 Ge at 2.32 Å (of which 1 Ge is now 2.86 Å away), and lies 0.7 Å off the site.", "At a charge of +1 the defect can capture an electron from the conduction-band bottom, which frees 1.00 eV. The atoms then move, by 2.6 amu^½ Å in mass-weighted distance, and give 0.34 eV to phonons, so the emission peaks at 0.66 eV. Of that relaxation, 0.02 eV is the correction for the cell's size, mostly for the ions' polarisation beyond it. The motion and its forces are only those within the cell. By the forces that set off that motion, the phonons' mean energy is 35 meV, and so the Huang–Rhys factor is 10.0. That makes the band 0.26 eV wide at half its height in the cold, and 0.34 eV at 300 K. The two states' parabolas cross 0.32 eV up, which is the classical barrier to capture without light. Any error in HSE06's gap passes into these energies. Stiff modes rule the phonons' mean energy, so the Huang–Rhys factor is a lower bound. In our tests in GaN, this method's emission peaks were 0.15 to 0.9 eV too low.", "These numbers aren't settled, and are only for information. With the Fermi level at the valence-band top, the formation energy came out at 9.75 eV at a charge of −3.", "At a charge of −2, where it isn't stable, the last carriers may be the band's own, which only so small a cell holds near the defect. Only the nearest neighbours are listed, so longer bonds may be left out.", "The remaining notes are on the crystal's structure and ground state.", "At its size, the gap in r²SCAN is typically 20 to 40% too narrow, by our tests, and can be under half the real one."]}, "run_times": {"this_property": ["Our DFT code, r²SCAN single point (8 atoms, 75 k-points): 7 s on 4 vCPUs (AMD EPYC).", "Our DFT code, HSE06 single point with band energies (8 atoms, 128 k-points, bands at 2 k-points): 36 s on 16 vCPUs (AMD EPYC).", "Our DFT code, r²SCAN single point with band energies (8 atoms, 128 k-points, bands at 4 k-points): 7 s on 4 vCPUs (AMD EPYC).", "Our DFT code, r²SCAN DFPT Γ-point phonons, permittivity and Born charges with their ground state (8 atoms, 128 k-points, 432-point k-mesh for the density and further k-points of its own for the field's response): 24 s on 16 vCPUs (AMD EPYC).", "pydefect, finite-size charge corrections, 18 runs: 2 to 4 s each on 4 vCPUs (AMD EPYC), summing to 47 s.", "Its runs, timed or not, include those on the perfect crystal, and any on an element, but not those behind its hull of competing phases."]}}